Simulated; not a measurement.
{"formula": "Eu3Si2As4", "space_group": "P2_1/c", "property": "Mössbauer parameters", "of": {"nucleus": "151Eu"}, "method": {"name": "r²SCAN+rVV10", "program": "dft", "known_error": "In our tests its isomer shifts missed 26 measured ones by 1.3 mm/s on average, of a range of 14."}, "notes": ["The parameters are for atoms at rest. Velocities are for the γ ray of 21.54 keV. The coupling is eQVzz, for the ground level's tabulated quadrupole moment Q of +903 mb (Stone, IAEA, INDC(NDS)-0833, 2021). A site's number counts its element's sites in the structure's order.", "The isomer shift is against EuF₃, from the density at the nucleus by a straight line that is fitted to the measured shifts of 26 sites. It spreads the shifts of Eu(II) about half as widely again as they are measured. For Eu(III) it has held only in oxides and a fluoride. Beside Cl and Br, r²SCAN left that ion partly divalent, and its shift 4 mm/s too low. We haven't compared this nucleus's calculated couplings with measured ones.", "Spin–orbit coupling is left out, which can move the gradients at and beside Eu. In our tests it moved some heavy elements' by next to nothing, and Bi's in Bi₂Se₃ by over half.", "The gradients are those of the magnetic state, whose order, uneven filling of the orbitals or slight distortion can give a site a gradient or an asymmetry that the structure's symmetry forbids.", "In a metal, Eu that is really trivalent or of intermediate valence can come out too nearly divalent, with a shift that is several mm/s too low.", "The remaining notes are on the crystal's structure and ground state.", "r²SCAN can make the volume of a compound of divalent Eu 5% too small."], "caution": "The crystal's structure or ground state is in some doubt; see the notes after the results.", "structure": {"cell": {"a": 7.388, "b": 17.722, "c": 7.249, "beta": 111.31}, "sites": [["Eu", "4e", 0.2267, 0.185, 0.0116], ["Eu", "4e", 0.2514, 0.064, 0.509], ["Eu", "4e", 0.2582, 0.5584, 0.4999], ["Si", "4e", 0.2098, 0.6291, 0.0325], ["Si", "4e", 0.3127, 0.7401, 0.9218], ["As", "4e", 0.01, 0.5619, 0.7544], ["As", "4e", 0.0371, 0.6878, 0.2268], ["As", "4e", 0.4943, 0.567, 0.2381], ["As", "4e", 0.4967, 0.6962, 0.7281]], "relaxed_in": "r²SCAN+rVV10", "starting_structure": "a calculated one from the Materials Project"}, "values": {"sites": {"Eu1": {"isomer_shift_mm_per_s": -10.0, "quadrupole_coupling_mm_per_s": 14.92, "Vzz_1e21_V_per_m2": 11.9, "asymmetry": 0.1, "Vzz_axis": "towards a neighbouring As"}, "Eu2": {"isomer_shift_mm_per_s": -9.5, "quadrupole_coupling_mm_per_s": -10.47, "Vzz_1e21_V_per_m2": -8.33, "asymmetry": 0.1, "Vzz_axis": "towards a neighbouring As"}, "Eu3": {"isomer_shift_mm_per_s": -9.7, "quadrupole_coupling_mm_per_s": -9.88, "Vzz_1e21_V_per_m2": -7.86, "asymmetry": 0.21, "Vzz_axis": "towards a neighbouring As"}}, "mean_isomer_shift_mm_per_s": -9.7}, "ground_state": {"method": "r²SCAN+rVV10", "program": "dft", "energy_above_hull_meV_per_atom": 0, "magnetic_order": "ferromagnetic"}, "notes_on_the_results": {"notes": ["No hyperfine field is given, since in our tests at Eu and Gd its contact part was 3 to 8 times the whole measured field.", "The remaining notes are on the crystal's structure and ground state.", "Learned potentials relaxed some other structures of this formula and put them higher, and DFT didn't calculate them, so one may still be lower.", "r²SCAN puts europium's filled 4f states too high, which often closes a gap, and then makes its magnetic order unreliable. In that functional the crystal's electrons nearly fill whole bands, so the real one may well be a semiconductor.", "r²SCAN+rVV10 can choose the wrong magnetic order in a metal."]}, "run_times": {"this_property": ["r²SCAN+rVV10 single point with electric field gradients, 2 runs (36 atoms, spin-polarised): 5.0 min (60 k-points) and 20 min (147 k-points) on 16 vCPUs (Intel Xeon)."]}}